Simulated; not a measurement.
{"formula": "MnMoF6", "space_group": "P-1", "property": "relaxed structure and formation energy", "method": {"name": "r²SCAN+U (U = 1.7 eV on Mn and 2.7 eV on Mo)", "program": "dft", "known_error": "On oxides and halides with a U in our tests, it missed measured formation enthalpies by 0.03 eV per atom and volumes by 1% on average. Its competing phases and elements may have used one too. Put on one zero, their energies agreed within 0.13 meV per atom in nine of ten, but about one magnetic run in fifty ended in another state."}, "notes": ["A learned potential took the relaxation's first steps, and DFT finished it. No distortion of lower symmetry was looked for, except any that an order of spins or orbitals brings, so the crystal may be unstable against one.", "The hull is built from a list of measured and predicted phases of these elements, in the same method. Most of those were relaxed by a learned potential and then loosely by DFT, which in a few left the potential's cell as it was.", "The energies of the metals with a U, and of O₂, F₂ and Cl₂, each have a shift that is fitted to measured formation enthalpies.", "In our tests on fluorides of Cr and Co, the method favoured the metal's higher valence by about 0.2 eV per metal atom, which bears on the energy above the hull.", "A label such as F1 counts that element's sites, in the structure's order.", "The formation energy is relative to Mn's fitted energy, Mo's fitted energy and F₂'s fitted energy.", "Its gap is called direct or indirect in the zone of the magnetic cell, which is twice as large as the crystal's primitive cell and folds its bands.", "The gap in r²SCAN+U may be too narrow, but a U on Mo or W can also open a gap in a crystal that is really a metal.", "r²SCAN+U can choose the wrong magnetic order, or give one to a crystal that really has none.", "With a U, an order of the d orbitals can distort a crystal far more than it really does."], "caution": "Some of these results are doubtful; see the notes after them.", "structure": {"cell": {"a": 5.189, "b": 5.231, "c": 5.658, "alpha": 62.96, "beta": 62.72, "gamma": 60.74}, "sites": [["Mn", "1a", 0, 0, 0], ["Mo", "1h", 0.5, 0.5, 0.5], ["F", "2i", 0.1377, 0.7321, 0.7412], ["F", "2i", 0.2565, 0.614, 0.2659], ["F", "2i", 0.3822, 0.1266, 0.7461]], "relaxed_in": "r²SCAN+U (U = 1.7 eV on Mn and 2.7 eV on Mo)", "before_relaxation": {"source": "a calculated one from the Open Quantum Materials Database", "space_group": "Fm-3m", "cell": {"a": 7.938}, "sites": [["Mn", "4a", 0, 0, 0], ["Mo", "4b", 0.5, 0.5, 0.5], ["F", "24e", 0.2533, 0, 0]]}}, "values": {"formation_energy_eV_per_atom": -2.834, "energy_above_hull_meV_per_atom": 0, "band_gap_eV": 1.8, "gap_is_direct": false, "least_direct_gap_eV": 1.82, "density_g_per_cm3": 3.87, "volume_Å3_per_atom": 14.21, "magnetic_order": "antiferromagnetic", "kind_of_order_is_decided_in_this_method": false, "net_moment_μB_per_formula_unit": 0.0, "dimensions_of_bonding": 3, "is_polar": false, "nearest_neighbours_Å": {"Mo–F": 1.95, "Mn–F": 2.06}, "neighbours": {"Mn": "6 F (2 at 2.06, 2 at 2.13 and 2 at 2.14 Å) [MnF₆ octahedron]", "Mo": "6 F (4 at 1.95 and 2 at 2.01 Å) [MoF₆ octahedron]", "F1": "1 Mo at 1.95 Å and 1 Mn at 2.13 Å (Mo–F–Mn 143°)", "F2": "1 Mo at 1.95 Å and 1 Mn at 2.14 Å (Mo–F–Mn 143°)", "F3": "1 Mo at 2.01 Å and 1 Mn at 2.06 Å (Mo–F–Mn 141°)"}, "shortest_distances_of_other_pairs_Å": {"Mn–Mo": 3.84}, "lowest_mixture_of_other_formulas": [{"formula": "MnF2", "space_group": "P4_2/mnm", "share_of_atoms": 0.375, "formation_energy_eV_per_atom": -2.953, "structure_is_from": "the Materials Project"}, {"formula": "MoF5", "space_group": "C2/m", "share_of_atoms": 0.375, "formation_energy_eV_per_atom": -2.623, "structure_is_from": "the Materials Project"}, {"formula": "MoF3", "space_group": "R-3c", "share_of_atoms": 0.25, "formation_energy_eV_per_atom": -2.795, "structure_is_from": "the Materials Project"}], "energy_above_that_mixture_meV_per_atom": -44}, "notes_on_the_results": {"notes": ["The crystal's relaxation began in space group Fm-3m with 8 atoms in the primitive cell, and didn't keep that symmetry.", "Through its 6 F, Mn shares corners with 6 Mo. Through its 6 F, Mo shares corners with 6 Mn.", "Another structure of this formula, one built by analogy with a form of CrMoF₆, in space group R-3, lies 2 meV per atom above the crystal, which counts as a tie, and has nearly the same volume.", "The magnetic order is undecided, since the order that was lowest in rougher runs has no final run on this structure.", "The pattern of the opposed spins is in doubt, since the order that was lowest in rougher runs seems to lack a change of structure by which the ground state gained.", "Occupations of the d shells' natural orbitals, out of 1 for each spin, with U = 1.7 eV on Mn and 2.7 eV on Mo: Mn, majority 1.00 × 3, 0.99, 0.98 and minority 0.07, 0.06, 0.03, 0.02 × 2; Mo, majority 0.97 × 2, 0.30, 0.27, 0.22 and minority 0.27, 0.26, 0.17, 0.14 × 2.", "The electrons with a U may settle in several states, and this is the lowest that a search found in this cell. The orbitals with a U have less symmetry than the starting structure, and the atoms were free to follow."]}, "run_times": {"relaxation_and_ground_state": ["The learned potential PET-OMat, first guess at the structure, which DFT may not use (8 atoms): 9 s on 4 vCPUs (AMD EPYC).", "r²SCAN+U single point, 2 runs (8 atoms, 4×4×4 k-mesh, spin-polarised): 9 to 12 s each on 4 vCPUs (AMD EPYC).", "r²SCAN+U search for the lowest filling of the orbitals, 4 runs (spin-polarised, light settings): from 11 s (16 atoms, 12 k-points) to 97 s (8 atoms, 3×3×3 k-mesh) on 4 vCPUs (AMD EPYC), summing to 3.5 min.", "r²SCAN+U single point, 45 runs (spin-polarised): from 7 s (8 atoms, 4×4×4 k-mesh) to 24 s (8 atoms, 288 k-points, light settings) on 4 vCPUs (AMD EPYC), summing to 12 min.", "r²SCAN+U single point, 14 runs (spin-polarised): from 10 s (8 atoms, 7×7×7 k-mesh) to 36 s (16 atoms, 192 k-points) on 16 vCPUs (AMD EPYC), summing to 4.0 min.", "r²SCAN+U relaxation, 5 runs (8 atoms, spin-polarised): from 10 s (4×4×4 k-mesh, 5 steps) to 71 s (4×4×4 k-mesh, 17 steps) on 4 vCPUs (AMD EPYC), summing to 2.9 min.", "r²SCAN+U relaxation, 8 runs (spin-polarised): from 9 s (16 atoms, 48 k-points, 2 steps) to 26 s (16 atoms, 48 k-points, 8 steps) on 16 vCPUs (AMD EPYC), summing to 2.6 min.", "r²SCAN+U single point with band energies, 2 runs (16 atoms, 192 k-points, spin-polarised): 15 s (bands at 44 k-points) and 25 s (bands at 154 k-points) on 16 vCPUs (AMD EPYC).", "Together these used 3.2 vCPU-hours."]}}